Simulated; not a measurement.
{"formula": "CsK4CuAs2", "space_group": "P6_3/mmc", "property": "band gap", "method": {"name": "HSE06, without phonons or spin–orbit coupling, but for the values that name the coupling", "program": "dft", "known_error": "In our tests on 80 compounds of Cu or Ag, HSE06 missed the measured gap by 0.35 eV on average, and was usually too narrow."}, "notes": ["HSE06's band edges were sought on its k-mesh, at points where the ground state's bands lie at or near their edges, and where its own levels pointed to a narrower gap. So a place that symmetry doesn't fix is usually taken from those bands, and is only rough.", "Coordinates of k are in the reciprocal axes of the conventional cell."], "structure": {"cell": {"a": 5.792, "c": 18.66}, "sites": [["Cs", "2c", "1/3", "2/3", 0.25], ["K", "4e", 0, 0, 0.1431], ["K", "4f", "1/3", "2/3", 0.0489], ["Cu", "2d", "1/3", "2/3", 0.75], ["As", "4f", "1/3", "2/3", 0.6257]], "relaxed_in": "r²SCAN+rVV10", "starting_structure": "a calculated one, made by putting other elements into a structure from the Materials Project or the Crystallography Open Database and relaxing it with the learned potential PET-OMat"}, "values": {"band_gap_eV": 1.1, "gap_type": "indirect", "valence_top_at": "near k = (0.4, 0, 0)", "conduction_bottom_at": "Γ", "least_direct_gap_eV": 1.13, "least_direct_gap_at": "Γ", "band_gap_with_spin_orbit_eV": 1.08}, "ground_state": {"method": "r²SCAN+rVV10", "program": "dft", "energy_above_hull_meV_per_atom": 5, "band_gap_eV": 0.69, "magnetic_order": "none"}, "notes_on_the_results": {"notes": ["The gap with spin–orbit coupling is HSE06's, less the 0.02 eV that the coupling takes from the gap in r²SCAN on this structure.", "In r²SCAN the coupling makes the gap direct."]}, "run_times": {"this_property": ["HSE06 single point with band energies (16 atoms, 50 k-points, bands at 4 k-points): 24 s on 32 vCPUs (AMD EPYC).", "r²SCAN single point, 2 runs (16 atoms): 21 s (32 k-points) and 32 s (98 k-points) on 4 vCPUs (Intel Xeon).", "r²SCAN single point with band energies (16 atoms, 54 k-points, bands at 45 k-points): 13 s on 16 vCPUs (Intel Xeon).", "r²SCAN single point with band energies (16 atoms, 54 k-points, bands at 13 k-points): 36 s on 4 vCPUs (Intel Xeon).", "r²SCAN+SOC single point with band energies (16 atoms, 50 k-points, with a search for the band edges over many further k-points): 22 s on 16 vCPUs (Intel Xeon).", "Together these used 28 vCPU-minutes.", "Of these, the runs added for a study of the band edges with spin–orbit coupling (methods run: r²SCAN, r²SCAN+SOC) used 15 vCPU-minutes.", "A calculation may also rest on runs that weren't added for it."]}}